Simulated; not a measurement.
{"material": "amorphous SiO₂ on InP", "family": "amorphous insulators on silicon, germanium and other cubic channels", "design": {"channel": "InP", "host": "Si", "guest": null, "share": 0.4, "nitrogen": 0}, "what": "one periodic stack of amorphous SiO₂ and InP(001), with two interfaces", "formula": "In48O118P40Si53", "method": "A stack is periodic, with two abrupt interfaces on InP(001), and has no native oxide, interlayer, hydrogen or fixed charge. Both of the channel's faces end in In. The insulator has just enough extra anions to take the electrons of the faces' cut bonds. The insulator was melted and quenched between the faces by the learned potential PET-MAD, with every mass set to 25 u, under restraints that keep the channel whole, its back bonds free of anions, the anions apart and the film unpolarised. Then r²SCAN relaxed it for up to about eight steps at one k-point, with the channel's inner planes held, and lined up the two sides by the potentials at their atoms. The insulator's edges are medians over 6 cells of the glass alone, which PET-MAD quenched and r²SCAN relaxed. They are from PBE0 with 1/ε∞ of exact exchange, in one snapshot of PET-MAD's zero-point and 300 K vibrations. The channel's edges are HSE06's at r²SCAN's lattice, with the valence edge raised as spin–orbit coupling raises r²SCAN's. The code is our DFT code, but for the channel's lattice and spin–orbit shift and the glass's ε∞, which are VASP's.", "check_against_measurements": {"summary": "This method failed its check, against internal photoemission from one group on 12 channels and photoemission from seven groups on silicon. Between channels, a change in the insulator's conduction edge over the channel's valence edge was 0.68 eV off (root mean square), where 0.5 was allowed and predicting no change gives 0.70. A change of insulator was 0.69 eV off for electrons, against 0.64, and 0.87 for holes, against 0.92. Without silica, both were about twice as far off as predicting no change. Against internal photoemission, the conduction edges of insulators other than silica lay 0.5 eV too low on silicon, on average, and 0.5 eV too high on germanium. Barriers for holes were 0.7 eV too high on average, and Al₂O₃'s and HfO₂'s on silicon 0.9 to 2.3 eV too high. Nine of the alloy channels weren't compared, SiGe among them. The channel's gap, which the barrier for electrons subtracts, is unchecked, as are the density, the permittivity and the bonds.", "properties": {}}, "caveats": ["The potential feels no long-range field, and it sets where the ions near the interface end up, and so the interface's dipole. Melting eight pairs again in r²SCAN moved their mean barriers by up to 0.7 eV, and the standard errors leave that out.", "A stack has a gap if r²SCAN gives it over 0.3 eV at its one k-point. The others are averaged in, and the mean is unsound if they are the majority.", "By our own rule, a cell is partly crystallised if its cations' strongest Bragg peak is over half a perfect crystal's. Glassy ones have 0.15 to 0.4 of it, and some lie between.", "The hybrid's gaps of these glasses can miss those of real films by about 2 eV either way. Silica's is 9.9 eV against a measured 8.9 (Afanas'ev and Stesmans, 2000)."], "this_stack": {"electron_barrier_ev": 4.067, "hole_barrier_ev": 4.434, "r2scan_gap_at_one_k_point_ev": 1.646}, "mean_of_all_stacks": {"electron_barrier_ev": 4.368, "hole_barrier_ev": 4.132, "percent_with_a_gap": 70.0}, "partly_crystallised": false, "strongest_bragg_peak_of_the_cations": 0.169, "mean_atom_of_the_channel_faces": {"bonds_to_insulator_anions": 2.438, "bonds_to_insulator_cations": 0.188, "bonds_along_the_face": 0.0, "share_with_under_four_bonds": 0.125}, "largest_force_left_ev_angstrom": 0.055, "quench_ps": 13.8, "structure_from_learned_potential": {"lattice_angstrom": [[11.81, 0.0, 0.0], [0.0, 11.81, 0.0], [0.0, 0.0, 33.698]], "sites_fractional": [["In", 0.9934, 0.9877, 0.426], ["In", 0.2967, 0.2579, 0.4364], ["In", 0.036, 0.5197, 0.4354], ["In", 0.2369, 0.7316, 0.4363], ["In", 0.5097, 0.9356, 0.444], ["In", 0.7237, 0.2381, 0.4348], ["In", 0.4793, 0.5225, 0.4488], ["In", 0.7433, 0.7329, 0.4501], ["P", 0.1389, 0.3646, 0.396], ["P", 0.3981, 0.1091, 0.3965], ["P", 0.1397, 0.8773, 0.3902], ["P", 0.3696, 0.6161, 0.3928], ["P", 0.6126, 0.3827, 0.3965], ["P", 0.875, 0.1336, 0.3931], ["P", 0.6325, 0.8463, 0.3935], ["P", 0.8743, 0.6163, 0.3956], ["In", 0.0056, 0.2546, 0.3501], ["In", 0.261, 0.0113, 0.3499], ["In", 0.9959, 0.746, 0.3516], ["In", 0.2462, 0.4936, 0.3489], ["In", 0.5009, 0.2486, 0.351], ["In", 0.7458, 0.9949, 0.3515], ["In", 0.4949, 0.7436, 0.3493], ["In", 0.7491, 0.4966, 0.3518], ["P", 0.125, 0.125, 0.3066], ["P", 0.375, 0.375, 0.3066], ["P", 0.125, 0.625, 0.3066], ["P", 0.375, 0.875, 0.3066], ["P", 0.625, 0.125, 0.3066], ["P", 0.875, 0.375, 0.3066], ["P", 0.625, 0.625, 0.3066], ["P", 0.875, 0.875, 0.3066], ["In", 0.0, 0.0, 0.2628], ["In", 0.25, 0.25, 0.2628], ["In", 0.0, 0.5, 0.2628], ["In", 0.25, 0.75, 0.2628], ["In", 0.5, 0.0, 0.2628], ["In", 0.75, 0.25, 0.2628], ["In", 0.5, 0.5, 0.2628], ["In", 0.75, 0.75, 0.2628], ["P", 0.125, 0.375, 0.219], ["P", 0.375, 0.125, 0.219], ["P", 0.125, 0.875, 0.219], ["P", 0.375, 0.625, 0.219], ["P", 0.625, 0.375, 0.219], ["P", 0.875, 0.125, 0.219], ["P", 0.625, 0.875, 0.219], ["P", 0.875, 0.625, 0.219], ["In", 0.0, 0.25, 0.1752], ["In", 0.25, 0.0, 0.1752], ["In", 0.0, 0.75, 0.1752], ["In", 0.25, 0.5, 0.1752], ["In", 0.5, 0.25, 0.1752], ["In", 0.75, 0.0, 0.1752], ["In", 0.5, 0.75, 0.1752], ["In", 0.75, 0.5, 0.1752], ["P", 0.125, 0.125, 0.1314], ["P", 0.375, 0.375, 0.1314], ["P", 0.125, 0.625, 0.1314], ["P", 0.375, 0.875, 0.1314], ["P", 0.625, 0.125, 0.1314], ["P", 0.875, 0.375, 0.1314], ["P", 0.625, 0.625, 0.1314], ["P", 0.875, 0.875, 0.1314], ["In", 0.0153, 0.9935, 0.086], ["In", 0.2614, 0.2427, 0.086], ["In", 0.0034, 0.4941, 0.0892], ["In", 0.2539, 0.7468, 0.0876], ["In", 0.493, 0.0074, 0.0885], ["In", 0.7598, 0.2467, 0.0879], ["In", 0.5009, 0.4939, 0.0876], ["In", 0.745, 0.7562, 0.0907], ["P", 0.1378, 0.3775, 0.0483], ["P", 0.3954, 0.1273, 0.0349], ["P", 0.1523, 0.8767, 0.0396], ["P", 0.3753, 0.6178, 0.0434], ["P", 0.6368, 0.375, 0.0446], ["P", 0.9061, 0.1426, 0.0443], ["P", 0.6269, 0.8897, 0.0498], ["P", 0.8812, 0.6344, 0.0536], ["In", 0.055, 0.251, 0.9956], ["In", 0.2896, 0.9935, 0.9859], ["In", 0.9963, 0.7592, 0.0062], ["In", 0.2308, 0.5139, 0.9983], ["In", 0.5572, 0.2358, 0.994], ["In", 0.7966, 0.9931, 0.0112], ["In", 0.5053, 0.7557, 0.0096], ["In", 0.7433, 0.5306, 0.0096], ["Si", 0.0631, 0.8133, 0.7498], ["Si", 0.4233, 0.6414, 0.8163], ["O", 0.9986, 0.2729, 0.6309], ["Si", 0.9411, 0.102, 0.5274], ["Si", 0.8067, 0.8418, 0.6537], ["Si", 0.1487, 0.5009, 0.5135], ["O", 0.8384, 0.712, 0.6598], ["Si", 0.6561, 0.0125, 0.9353], ["O", 0.337, 0.6119, 0.8518], ["Si", 0.4924, 0.3253, 0.511], ["Si", 0.8622, 0.3473, 0.8563], ["Si", 0.7033, 0.4718, 0.499], ["O", 0.3052, 0.6249, 0.93], ["O", 0.3993, 0.5419, 0.6848], ["O", 0.9644, 0.5559, 0.9147], ["O", 0.7183, 0.3442, 0.6842], ["O", 0.8851, 0.8472, 0.8561], ["O", 0.4203, 0.6111, 0.4974], ["Si", 0.5051, 0.4072, 0.8073], ["O", 0.3766, 0.1048, 0.6301], ["O", 0.3021, 0.168, 0.7245], ["O", 0.0568, 0.3764, 0.9532], ["Si", 0.1947, 0.8309, 0.6251], ["Si", 0.9872, 0.4943, 0.9573], ["Si", 0.3959, 0.3544, 0.9368], ["O", 0.445, 0.7907, 0.5444], ["Si", 0.0281, 0.2421, 0.6778], ["O", 0.4176, 0.1166, 0.8569], ["O", 0.6518, 0.5667, 0.4692], ["Si", 0.4333, 0.8717, 0.5827], ["O", 0.6358, 0.8846, 0.9556], ["O", 0.8081, 0.4378, 0.7481], ["Si", 0.8951, 0.595, 0.6471], ["O", 0.1009, 0.2475, 0.5539], ["O", 0.675, 0.8756, 0.483], ["O", 0.3757, 0.8108, 0.9698], ["Si", 0.4991, 0.1103, 0.6528], ["Si", 0.7268, 0.7792, 0.964], ["Si", 0.3148, 0.7957, 0.7564], ["O", 0.7194, 0.3578, 0.6061], ["O", 0.3594, 0.432, 0.8984], ["O", 0.824, 0.4147, 0.4835], ["O", 0.7145, 0.5069, 0.545], ["O", 0.2611, 0.093, 0.5535], ["O", 0.9836, 0.6422, 0.8435], ["O", 0.8406, 0.5519, 0.6062], ["Si", 0.0485, 0.1952, 0.5954], ["O", 0.4229, 0.299, 0.8092], ["O", 0.528, 0.8259, 0.6136], ["Si", 0.4197, 0.1031, 0.905], ["Si", 0.6399, 0.3406, 0.6452], ["Si", 0.2982, 0.5409, 0.7169], ["O", 0.3112, 0.6691, 0.735], ["O", 0.3833, 0.2231, 0.9234], ["O", 0.1291, 0.9154, 0.9271], ["Si", 0.2773, 0.2964, 0.7074], ["O", 0.8944, 0.2336, 0.8792], ["O", 0.4864, 0.2011, 0.5296], ["O", 0.6662, 0.6022, 0.8902], ["Si", 0.0218, 0.5386, 0.8719], ["Si", 0.1257, 0.7369, 0.5424], ["Si", 0.7889, 0.4506, 0.5806], ["O", 0.5524, 0.0688, 0.9128], ["O", 0.4408, 0.523, 0.7917], ["Si", 0.1706, 0.1568, 0.5244], ["Si", 0.9997, 0.1512, 0.8811], ["O", 0.4561, 0.9993, 0.5675], ["O", 0.0243, 0.1068, 0.6824], ["O", 0.3093, 0.3811, 0.9724], ["O", 0.6834, 0.8636, 0.6759], ["O", 0.2344, 0.4404, 0.5434], ["O", 0.7528, 0.875, 0.6099], ["O", 0.8929, 0.3839, 0.5589], ["Si", 0.3683, 0.7503, 0.9266], ["Si", 0.0478, 0.0046, 0.9509], ["Si", 0.3879, 0.0583, 0.7343], ["O", 0.5584, 0.4324, 0.8514], ["O", 0.9726, 0.0742, 0.9193], ["O", 0.5264, 0.36, 0.9523], ["Si", 0.3805, 0.7363, 0.507], ["O", 0.0325, 0.811, 0.5184], ["Si", 0.2878, 0.5448, 0.8897], ["Si", 0.6788, 0.4931, 0.862], ["Si", 0.1881, 0.8885, 0.8841], ["O", 0.8047, 0.7702, 0.9244], ["O", 0.9093, 0.9236, 0.6647], ["O", 0.4535, 0.4099, 0.546], ["O", 0.1965, 0.5305, 0.47], ["O", 0.1323, 0.197, 0.8832], ["O", 0.5483, 0.4414, 0.6435], ["O", 0.9797, 0.7985, 0.7877], ["O", 0.4953, 0.7315, 0.9098], ["Si", 0.988, 0.777, 0.8354], ["O", 0.2235, 0.9975, 0.8586], ["O", 0.9089, 0.8596, 0.4531], ["Si", 0.4144, 0.445, 0.652], ["O", 0.611, 0.3776, 0.7781], ["O", 0.2977, 0.8137, 0.8927], ["Si", 0.7844, 0.8584, 0.8874], ["O", 0.7621, 0.9858, 0.9053], ["O", 0.2224, 0.2185, 0.4877], ["O", 0.2957, 0.41, 0.7361], ["O", 0.103, 0.818, 0.8564], ["O", 0.1248, 0.7831, 0.5872], ["O", 0.7656, 0.4071, 0.8834], ["O", 0.0467, 0.9297, 0.7254], ["Si", 0.7189, 0.0004, 0.4965], ["O", 0.092, 0.6037, 0.5389], ["O", 0.1261, 0.9286, 0.6491], ["O", 0.867, 0.4654, 0.9763], ["O", 0.449, 0.0226, 0.4893], ["O", 0.3818, 0.8087, 0.4648], ["Si", 0.7413, 0.413, 0.788], ["O", 0.6846, 0.0966, 0.9727], ["O", 0.6901, 0.0845, 0.4591], ["O", 0.9091, 0.2235, 0.5053], ["O", 0.6514, 0.6706, 0.9788], ["O", 0.8761, 0.5018, 0.6804], ["O", 0.5445, 0.6744, 0.8339], ["O", 0.3501, 0.4812, 0.6111], ["O", 0.0369, 0.4206, 0.499], ["O", 0.1753, 0.5403, 0.6955], ["O", 0.4312, 0.0892, 0.7789], ["O", 0.6228, 0.357, 0.4977], ["O", 0.2112, 0.7319, 0.6578], ["O", 0.929, 0.2968, 0.7043], ["O", 0.3901, 0.7589, 0.7943], ["O", 0.1481, 0.2925, 0.6917], ["O", 0.3454, 0.0119, 0.9284], ["O", 0.0664, 0.6973, 0.4529], ["Si", 0.3825, 0.1691, 0.8144], ["O", 0.8664, 0.6736, 0.4892], ["O", 0.1295, 0.0951, 0.9746], ["O", 0.6645, 0.822, 0.8684], ["O", 0.8087, 0.3161, 0.8131], ["O", 0.1567, 0.5258, 0.8793], ["O", 0.1599, 0.1402, 0.617], ["O", 0.2432, 0.17, 0.8121], ["O", 0.5894, 0.0269, 0.6327], ["Si", 0.6302, 0.8986, 0.6322], ["O", 0.0271, 0.0855, 0.8384], ["O", 0.736, 0.5216, 0.8183], ["O", 0.3138, 0.8714, 0.6064], ["O", 0.4228, 0.3541, 0.4697], ["O", 0.1865, 0.8171, 0.77], ["Si", 0.0291, 0.9717, 0.6801], ["O", 0.3618, 0.3266, 0.67], ["O", 0.8502, 0.0122, 0.5116], ["Si", 0.9676, 0.76, 0.4798], ["O", 0.3203, 0.2779, 0.5876], ["Si", 0.2864, 0.1494, 0.5977], ["O", 0.8104, 0.8133, 0.9998], ["Si", 0.9204, 0.3584, 0.5133], ["Si", 0.116, 0.6528, 0.6789], ["Si", 0.1636, 0.1135, 0.8451], ["O", 0.0694, 0.5899, 0.9815], ["Si", 0.3378, 0.4045, 0.5717], ["O", 0.0292, 0.6176, 0.644], ["Si", 0.5068, 0.0645, 0.5291], ["O", 0.3531, 0.9196, 0.7362], ["O", 0.9743, 0.4245, 0.8511], ["Si", 0.5907, 0.7102, 0.8765], ["O", 0.2454, 0.7473, 0.519], ["O", 0.0672, 0.0696, 0.5098], ["Si", 0.8327, 0.3931, 0.704], ["O", 0.5646, 0.2282, 0.6467], ["O", 0.9505, 0.1126, 0.5758], ["O", 0.4795, 0.0709, 0.6986], ["O", 0.0529, 0.714, 0.7163], ["O", 0.9657, 0.935, 0.9796], ["O", 0.6426, 0.0443, 0.5333]]}, "structure_after_r2scan": {"lattice_angstrom": [[11.81, 0.0, 0.0], [0.0, 11.81, 0.0], [0.0, 0.0, 33.698]], "sites_fractional": [["In", 0.9867, 0.9941, 0.4293], ["In", 0.2855, 0.2577, 0.4362], ["In", 0.0247, 0.522, 0.4329], ["In", 0.2227, 0.7391, 0.4384], ["In", 0.4971, 0.9429, 0.4438], ["In", 0.7157, 0.2381, 0.4329], ["In", 0.4593, 0.5262, 0.4497], ["In", 0.7249, 0.7386, 0.4483], ["P", 0.1322, 0.3659, 0.3955], ["P", 0.3922, 0.1111, 0.3969], ["P", 0.1312, 0.8833, 0.3916], ["P", 0.3566, 0.6231, 0.3937], ["P", 0.6034, 0.3849, 0.3969], ["P", 0.8705, 0.136, 0.3933], ["P", 0.6222, 0.8522, 0.393], ["P", 0.8648, 0.6187, 0.3946], ["In", 0.0039, 0.2532, 0.3495], ["In", 0.2585, 0.0096, 0.3501], ["In", 0.9934, 0.7454, 0.3519], ["In", 0.2443, 0.4925, 0.349], ["In", 0.4985, 0.2473, 0.3511], ["In", 0.7444, 0.994, 0.3515], ["In", 0.4908, 0.7406, 0.3494], ["In", 0.7445, 0.4929, 0.3516], ["P", 0.125, 0.125, 0.3066], ["P", 0.375, 0.375, 0.3066], ["P", 0.125, 0.625, 0.3066], ["P", 0.375, 0.875, 0.3066], ["P", 0.625, 0.125, 0.3066], ["P", 0.875, 0.375, 0.3066], ["P", 0.625, 0.625, 0.3066], ["P", 0.875, 0.875, 0.3066], ["In", 0.0, 0.0, 0.2628], ["In", 0.25, 0.25, 0.2628], ["In", 0.0, 0.5, 0.2628], ["In", 0.25, 0.75, 0.2628], ["In", 0.5, 0.0, 0.2628], ["In", 0.75, 0.25, 0.2628], ["In", 0.5, 0.5, 0.2628], ["In", 0.75, 0.75, 0.2628], ["P", 0.125, 0.375, 0.219], ["P", 0.375, 0.125, 0.219], ["P", 0.125, 0.875, 0.219], ["P", 0.375, 0.625, 0.219], ["P", 0.625, 0.375, 0.219], ["P", 0.875, 0.125, 0.219], ["P", 0.625, 0.875, 0.219], ["P", 0.875, 0.625, 0.219], ["In", 0.0, 0.25, 0.1752], ["In", 0.25, 0.0, 0.1752], ["In", 0.0, 0.75, 0.1752], ["In", 0.25, 0.5, 0.1752], ["In", 0.5, 0.25, 0.1752], ["In", 0.75, 0.0, 0.1752], ["In", 0.5, 0.75, 0.1752], ["In", 0.75, 0.5, 0.1752], ["P", 0.125, 0.125, 0.1314], ["P", 0.375, 0.375, 0.1314], ["P", 0.125, 0.625, 0.1314], ["P", 0.375, 0.875, 0.1314], ["P", 0.625, 0.125, 0.1314], ["P", 0.875, 0.375, 0.1314], ["P", 0.625, 0.625, 0.1314], ["P", 0.875, 0.875, 0.1314], ["In", 0.0096, 0.9981, 0.0854], ["In", 0.2576, 0.2464, 0.0854], ["In", 0.9973, 0.4995, 0.0892], ["In", 0.2496, 0.7507, 0.0866], ["In", 0.4882, 0.0118, 0.088], ["In", 0.7537, 0.2518, 0.0876], ["In", 0.4954, 0.4984, 0.087], ["In", 0.7405, 0.7596, 0.0907], ["P", 0.1297, 0.3804, 0.0479], ["P", 0.3856, 0.1295, 0.0338], ["P", 0.1416, 0.8789, 0.0381], ["P", 0.3657, 0.618, 0.0416], ["P", 0.6281, 0.3775, 0.0432], ["P", 0.8961, 0.1449, 0.0437], ["P", 0.6186, 0.8897, 0.0492], ["P", 0.8738, 0.6372, 0.0522], ["In", 0.0402, 0.2561, 0.9958], ["In", 0.2713, 0.9981, 0.9851], ["In", 0.983, 0.7646, 0.0042], ["In", 0.2155, 0.516, 0.9965], ["In", 0.5429, 0.241, 0.9926], ["In", 0.7831, 0.9954, 0.0105], ["In", 0.4921, 0.7598, 0.008], ["In", 0.7323, 0.5358, 0.0085], ["Si", 0.0438, 0.8273, 0.7497], ["Si", 0.4022, 0.6475, 0.8137], ["O", 0.9772, 0.2792, 0.6292], ["Si", 0.9185, 0.1078, 0.5266], ["Si", 0.7698, 0.836, 0.659], ["Si", 0.1278, 0.503, 0.5122], ["O", 0.7964, 0.7044, 0.6658], ["Si", 0.6389, 0.017, 0.9348], ["O", 0.3154, 0.6211, 0.8493], ["Si", 0.4729, 0.3319, 0.5121], ["Si", 0.8423, 0.3518, 0.8515], ["Si", 0.6832, 0.4806, 0.4974], ["O", 0.2823, 0.6309, 0.9274], ["O", 0.3697, 0.5501, 0.6846], ["O", 0.9505, 0.5568, 0.9123], ["O", 0.6952, 0.3436, 0.6811], ["O", 0.8656, 0.8515, 0.8551], ["O", 0.4037, 0.6134, 0.4995], ["Si", 0.4833, 0.412, 0.8048], ["O", 0.3547, 0.1102, 0.6285], ["O", 0.2796, 0.1758, 0.7244], ["O", 0.0453, 0.3817, 0.9533], ["Si", 0.1653, 0.839, 0.623], ["Si", 0.9736, 0.4985, 0.9554], ["Si", 0.3806, 0.3585, 0.9337], ["O", 0.4125, 0.7914, 0.5481], ["Si", 0.0009, 0.2436, 0.676], ["O", 0.4035, 0.1168, 0.8548], ["O", 0.6323, 0.5736, 0.467], ["Si", 0.4036, 0.8807, 0.584], ["O", 0.6195, 0.8882, 0.9549], ["O", 0.7814, 0.4488, 0.7431], ["Si", 0.8671, 0.6022, 0.6466], ["O", 0.0786, 0.2512, 0.553], ["O", 0.6545, 0.8808, 0.483], ["O", 0.3598, 0.8129, 0.9685], ["Si", 0.4775, 0.1197, 0.6504], ["Si", 0.7112, 0.7823, 0.9626], ["Si", 0.2929, 0.8044, 0.7543], ["O", 0.6931, 0.3766, 0.604], ["O", 0.346, 0.4413, 0.8962], ["O", 0.8028, 0.4206, 0.4825], ["O", 0.6956, 0.5229, 0.5426], ["O", 0.2398, 0.0994, 0.5519], ["O", 0.9674, 0.6473, 0.8415], ["O", 0.8175, 0.5693, 0.6038], ["Si", 0.0266, 0.1987, 0.5945], ["O", 0.4029, 0.3026, 0.8076], ["O", 0.4921, 0.8356, 0.6172], ["Si", 0.4017, 0.1082, 0.9034], ["Si", 0.6149, 0.3501, 0.6425], ["Si", 0.2659, 0.5489, 0.7154], ["O", 0.2777, 0.6773, 0.7337], ["O", 0.3605, 0.2303, 0.9183], ["O", 0.1114, 0.9207, 0.9266], ["Si", 0.2502, 0.3024, 0.7067], ["O", 0.8721, 0.2356, 0.8735], ["O", 0.4675, 0.2076, 0.5308], ["O", 0.6472, 0.6064, 0.887], ["Si", 0.0049, 0.541, 0.869], ["Si", 0.1056, 0.7404, 0.539], ["Si", 0.7667, 0.4663, 0.5785], ["O", 0.5337, 0.0766, 0.9139], ["O", 0.4177, 0.5276, 0.7896], ["Si", 0.1482, 0.1621, 0.5229], ["Si", 0.9784, 0.155, 0.8775], ["O", 0.4362, 0.0035, 0.5667], ["O", 0.9873, 0.1081, 0.6776], ["O", 0.2975, 0.3863, 0.97], ["O", 0.646, 0.8654, 0.6794], ["O", 0.2116, 0.4449, 0.5434], ["O", 0.7218, 0.8683, 0.6143], ["O", 0.8698, 0.395, 0.5581], ["Si", 0.3498, 0.7542, 0.925], ["Si", 0.0298, 0.0127, 0.949], ["Si", 0.3672, 0.0669, 0.7324], ["O", 0.5388, 0.4373, 0.8484], ["O", 0.9553, 0.0806, 0.9166], ["O", 0.5116, 0.3578, 0.9488], ["Si", 0.3635, 0.7394, 0.5076], ["O", 0.0127, 0.8165, 0.5161], ["Si", 0.2693, 0.5504, 0.887], ["Si", 0.6591, 0.4984, 0.8583], ["Si", 0.1701, 0.8945, 0.8835], ["O", 0.785, 0.7736, 0.9222], ["O", 0.8733, 0.9154, 0.6715], ["O", 0.4316, 0.4147, 0.5473], ["O", 0.1792, 0.5318, 0.4693], ["O", 0.1089, 0.2058, 0.8794], ["O", 0.5237, 0.4508, 0.6455], ["O", 0.9611, 0.8092, 0.7874], ["O", 0.4763, 0.7323, 0.908], ["Si", 0.9697, 0.783, 0.8347], ["O", 0.2044, 0.0045, 0.8584], ["O", 0.8919, 0.8645, 0.4509], ["Si", 0.3889, 0.4528, 0.6522], ["O", 0.5879, 0.3841, 0.7748], ["O", 0.2816, 0.8219, 0.8916], ["Si", 0.7635, 0.8626, 0.8857], ["O", 0.7417, 0.9898, 0.9036], ["O", 0.198, 0.2229, 0.4857], ["O", 0.2612, 0.4184, 0.7349], ["O", 0.0841, 0.8235, 0.8563], ["O", 0.1083, 0.7837, 0.584], ["O", 0.7465, 0.4114, 0.8789], ["O", 0.0281, 0.9434, 0.7248], ["Si", 0.6985, 0.0053, 0.496], ["O", 0.0707, 0.6079, 0.5365], ["O", 0.0825, 0.9285, 0.6453], ["O", 0.8532, 0.4694, 0.9742], ["O", 0.4304, 0.0314, 0.4886], ["O", 0.3753, 0.8116, 0.4659], ["Si", 0.7183, 0.4213, 0.7837], ["O", 0.6719, 0.0988, 0.9723], ["O", 0.6712, 0.0885, 0.4584], ["O", 0.8846, 0.2299, 0.5056], ["O", 0.6365, 0.6734, 0.9774], ["O", 0.8619, 0.4928, 0.6741], ["O", 0.5232, 0.6796, 0.8315], ["O", 0.3255, 0.4878, 0.6112], ["O", 0.0164, 0.4225, 0.4982], ["O", 0.1444, 0.5503, 0.6927], ["O", 0.4139, 0.094, 0.7768], ["O", 0.6015, 0.3676, 0.4991], ["O", 0.187, 0.7434, 0.6567], ["O", 0.9034, 0.2961, 0.704], ["O", 0.3715, 0.7645, 0.7908], ["O", 0.1217, 0.2898, 0.6908], ["O", 0.3273, 0.0191, 0.9278], ["O", 0.0491, 0.7007, 0.4515], ["Si", 0.3654, 0.1716, 0.813], ["O", 0.8464, 0.6796, 0.4877], ["O", 0.1126, 0.1019, 0.9727], ["O", 0.6437, 0.8265, 0.8665], ["O", 0.7889, 0.3247, 0.8079], ["O", 0.1397, 0.5246, 0.8757], ["O", 0.1372, 0.1417, 0.6158], ["O", 0.2263, 0.172, 0.8104], ["O", 0.5706, 0.0337, 0.6332], ["Si", 0.5995, 0.9019, 0.6349], ["O", 0.0087, 0.0863, 0.8356], ["O", 0.7136, 0.5287, 0.8144], ["O", 0.2823, 0.8914, 0.6065], ["O", 0.4033, 0.3583, 0.4708], ["O", 0.1675, 0.8324, 0.7697], ["Si", 0.9949, 0.9732, 0.6792], ["O", 0.3367, 0.334, 0.6702], ["O", 0.8298, 0.0164, 0.5109], ["Si", 0.9488, 0.7635, 0.4774], ["O", 0.2945, 0.2843, 0.588], ["Si", 0.2632, 0.1545, 0.5964], ["O", 0.7983, 0.8133, 0.9975], ["Si", 0.8979, 0.3654, 0.5126], ["Si", 0.0895, 0.6675, 0.6781], ["Si", 0.144, 0.1181, 0.843], ["O", 0.0544, 0.5955, 0.9794], ["Si", 0.3143, 0.4101, 0.5719], ["O", 0.9969, 0.6427, 0.644], ["Si", 0.4873, 0.0711, 0.5288], ["O", 0.3327, 0.9276, 0.7334], ["O", 0.9549, 0.4288, 0.8475], ["Si", 0.5703, 0.7141, 0.8741], ["O", 0.2235, 0.7509, 0.5136], ["O", 0.044, 0.0754, 0.5082], ["Si", 0.8093, 0.394, 0.7006], ["O", 0.539, 0.2378, 0.6404], ["O", 0.9285, 0.1164, 0.5751], ["O", 0.4583, 0.0852, 0.6968], ["O", 0.0319, 0.7277, 0.7165], ["O", 0.9481, 0.9438, 0.978], ["O", 0.6231, 0.0513, 0.5328]]}, "definitions": "The barrier for holes is the channel's valence edge less the insulator's, and that for electrons is the insulator's conduction edge less the channel's. By our own rule, the glass's valence edge passes over one filled level for every 20 anions, which in oxides usually puts it 0.2 to 0.7 eV under the highest, and with nitrogen can put it further. Its conduction edge passes over up to as many empty levels that are spread over fewer than ten atoms.", "run_times": ["r²SCAN and HSE06 on the channel's crystal in our DFT code (8 atoms): 28 s on 16 vCPUs (AMD EPYC).", "melt, quench and vibrations of the glass with PET-MAD, 6 runs (117 atoms): 2,438 to 2,602 s each on 4 vCPUs (AMD EPYC).", "r²SCAN relaxation of the glass in our DFT code, 6 runs (117 atoms): 114 to 294 s each on 16 vCPUs (AMD EPYC, Intel Xeon).", "levels of the glass in our DFT code, once with HSE06 and twice with dielectric-dependent PBE0, 6 runs (117 atoms): 205 to 374 s each on 16 vCPUs (AMD EPYC, Intel Xeon).", "melt and quench of the insulator on the channel with PET-MAD, 10 runs (259 atoms): 637 to 1,427 s each on 16 vCPUs (AMD EPYC, Intel Xeon).", "r²SCAN relaxation of the stack in our DFT code, 10 runs (259 atoms): 169 to 756 s each on 16 vCPUs (AMD EPYC, Intel Xeon)."]}